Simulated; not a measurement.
{"formula": "SrNiF6", "space_group": "R-3m", "property": "band gap", "method": {"name": "HSE06, without phonons or spin–orbit coupling, but for the values that name the coupling", "program": "dft", "known_error": "In our tests on eight compounds of Cr, Fe, Co or Ni without moments, HSE06's gap was always wider than the measured one, by 0.5 to 2.3 eV, about as much as it lay above plain r²SCAN's."}, "notes": ["If this gap lies between the filled and the empty d levels of Ni, HSE06 may overstate it, since in pyrite it sets such levels over 1 eV farther apart than GW does (Zhang and Jiang, 2021, Front. Chem. 9, 747972)."], "structure": {"cell": {"a": 7.105, "c": 6.626}, "sites": [["Sr", "3a", 0, 0, 0], ["Ni", "3b", 0, 0, 0.5], ["F", "18h", 0.115, 0.885, 0.6614]], "relaxed_in": "r²SCAN+U (U = 2.4 eV on Ni)", "starting_structure": "a measured one from the Crystallography Open Database"}, "values": {"band_gap_eV": 3.93, "gap_type": "direct", "valence_top_at": "Γ", "conduction_bottom_at": "Γ", "least_direct_gap_eV": 3.93, "band_gap_with_spin_orbit_eV": 3.92}, "ground_state": {"method": "r²SCAN+U", "program": "dft", "energy_above_hull_meV_per_atom": 0, "band_gap_eV": 2.27, "magnetic_order": "none"}, "notes_on_the_results": {"notes": ["The gap with spin–orbit coupling is HSE06's, less the 0.01 eV that the coupling takes from the gap in r²SCAN on this structure."]}, "run_times": {"this_property": ["HSE06 single point with band energies (8 atoms, 5×5×5 k-mesh, bands at 3 k-points): 13 s on 16 vCPUs (AMD EPYC).", "r²SCAN single point, 2 runs (8 atoms): 4 s (100 k-points) and 7 s (432 k-points) on 4 vCPUs.", "r²SCAN single point with band energies, 2 runs (8 atoms, 100 k-points): 3 s (bands at 30 k-points) and 5 s (bands at 82 k-points) on 4 vCPUs (AMD EPYC).", "r²SCAN+SOC single point with band energies (8 atoms, 100 k-points, with a search for the band edges): 18 s on 16 vCPUs (AMD EPYC).", "Together these used 9.5 vCPU-minutes.", "Of these, the runs added for a hybrid functional used 3.5 vCPU-minutes.", "Of these, the runs added for a study of the band edges with spin–orbit coupling used 6.1 vCPU-minutes."]}}